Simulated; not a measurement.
{"formula": "YCuSnSeS2", "space_group": "Cmcm", "property": "band gap", "method": {"name": "HSE06, without phonons or spin–orbit coupling, but for the values that name the coupling", "program": "dft", "known_error": "In our tests on 80 compounds of Cu or Ag, HSE06 missed the measured gap by 0.35 eV on average, and was usually too narrow."}, "notes": ["HSE06's band edges were sought on its k-mesh, at points where the ground state's bands lie at or near their edges, and where its own levels pointed to a narrower gap. So a place that symmetry doesn't fix is usually taken from those bands, and is only rough.", "The change that spin–orbit coupling makes to the gap is from HSE06 made self-consistent with it.", "Coordinates of k are in the reciprocal axes of the conventional cell."], "structure": {"cell": {"a": 3.921, "b": 13.015, "c": 10.552}, "sites": [["Y", "4a", 0, 0, 0], ["Cu", "4c", 0, 0.469, 0.25], ["Sn", "4c", 0, 0.7706, 0.25], ["Se", "4c", 0, 0.0882, 0.25], ["S", "8f", 0, 0.3652, 0.0737]], "relaxed_in": "r²SCAN", "starting_structure": "a calculated one from the Open Quantum Materials Database"}, "values": {"band_gap_eV": 1.73, "gap_type": "indirect", "valence_top_at": "Γ", "conduction_bottom_at": "near k = (0.37, 0.99, 0)", "least_direct_gap_eV": 2.17, "least_direct_gap_at": "zone-boundary point k = (0, 1, 0)", "band_gap_with_spin_orbit_eV": 1.69, "least_direct_gap_with_spin_orbit_eV": 2.13}, "ground_state": {"method": "r²SCAN", "program": "dft", "energy_above_hull_meV_per_atom": 81, "band_gap_eV": 1.24, "band_gap_with_spin_orbit_eV": 1.21, "magnetic_order": "none"}, "run_times": {"this_property": ["HSE06 single point with band energies, 2 runs (12 atoms): 12 s (20 k-points, bands at 1 k-point) and 32 s (81 k-points, bands at 6 k-points) on 16 vCPUs (AMD EPYC).", "HSE06+SOC single point with band energies (12 atoms, 20 k-points, bands at 1 k-point): 85 s on 16 vCPUs (AMD EPYC).", "Together these used 34 vCPU-minutes."]}}